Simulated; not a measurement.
{"formula": "Ta3W2", "space_group": "I4/mmm", "property": "orbital make-up of the electronic states", "method": {"name": "r²SCAN, with Löwdin's projections of the states", "program": "our DFT code", "known_error": "In our tests on 61 crystals, our DFT code and VASP agreed within 0.05 eV on a centre and 1 point on a share nine times in ten, but another choice of orbitals often changes a share by 10 to 60% of itself, and typically moves a centre by 0.1 eV, or by 0.3 for an early metal's d and 0.7 for a metal's p."}, "notes": ["Our DFT code projects the states on free atoms' orbitals, made orthogonal by Löwdin's method, and our own script averages over energy, so counts and shares are approximate.", "A shell's centre is the mean energy of the middle 80% of its filled states, over all its element's atoms, and its marks are the means around their 10% and 90% points. Its count includes its share of the bonds, so a formally empty shell has one too.", "Energies are from the Fermi level, and states are counted down to −17 eV. A shell may have gaps between its marks, so its centre is a mean and needn't be a level. Weight in a distant band can pull a mark far out, and the centre too.", "Densities of states are of both spins, and are converged to about 5%, except beside narrow peaks and in dips. Those at the Fermi level are averaged over about 0.1 eV, so beside a steep edge they take in its tail.", "The rest of the states lies in shells that aren't named, such as most elements' outer s, or in no orbital, as between the atoms. Most metals' empty p shells aren't projected on, so their neighbours' counts and shares take in part of that weight.", "These states are calculated without spin–orbit coupling, which would split Ta 5d and W 5d."], "structure": {"cell": {"a": 3.241, "c": 16.232}, "sites": [["Ta", "2a", 0, 0, 0], ["Ta", "4e", 0, 0, 0.1961], ["W", "4e", 0, 0, 0.4]], "relaxed_in": "r²SCAN", "starting_structure": "a calculated one from the Alexandria database"}, "values": {"filled_shells": {"Ta 5d": {"electrons_per_atom": 4.0, "centre_eV": -1.99, "lower_mark_eV": -4.2, "upper_mark_eV": -0.4}, "W 5d": {"electrons_per_atom": 5.0, "centre_eV": -1.99, "lower_mark_eV": -4.1, "upper_mark_eV": -0.4}}, "states_at_the_fermi_level_per_eV_per_atom": 0.86, "mean_states_per_eV_per_atom_in_ranges_from_the_fermi_level": {"−1.5 to 0 eV": 1.31, "−0.3 to 0 eV": 1.06, "0 to 0.3 eV": 0.69, "0 to 1.5 eV": 0.38}, "shares_at_the_fermi_level_percent": {"Ta 5d": 45, "W 5d": 40, "the rest": 15}, "states_at_the_fermi_level_per_eV_per_atom_of_its_element": {"Ta 5d": 0.65, "W 5d": 0.85}}, "ground_state": {"method": "r²SCAN", "program": "our DFT code", "energy_above_hull_meV_per_atom": 5, "magnetic_order": "none"}, "notes_on_the_results": {"notes": ["Within 1.5 eV of the Fermi level the density of states, per eV and atom and averaged over about 0.1 eV, is highest (1.64) at −0.65 eV. It stays above half of that from −2.23 to +0.03 eV. Within 1.5 eV of the Fermi level it is lowest (0.22) at +1.10 eV."]}, "run_times": {"this_property": ["Our DFT code, r²SCAN single point with density of states (5 atoms, 11×11×11 k-mesh, 21×21×21 k-mesh for the density of states): 12 s on 16 vCPUs (AMD EPYC)."]}}